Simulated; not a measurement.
{"property": "how strain changes a hop's barrier", "host": "zinc-blende BN", "formula": "BN", "defect": "an interstitial Ru", "symbol": "Ru_i", "method": "Plane-wave PAW DFT, in a supercell of 256 sites with one k-point away from Γ, Gaussian smearing of 0.01 eV and no symmetry, at 0 K and without vibrations, dispersion or spin–orbit coupling. The starts are the lowest form and the highest saddle of the lowest path for long-range travel that a search with elastic bands had found in r²SCAN, without strain and with an older build. r²SCAN relaxed the atoms to 0.005 eV/Å without strain, and to 0.01 at each strain of the series. The saddle, to twice those forces, came from a minimum-mode search that tested its curvature and order once but not its ends, and was mostly followed by relaxations across that mode and our own Newton steps along it. HSE06 and PBEsol each moved the atoms again, without strain. Each method has its own lattice and elastic constants, and its cutoff's middle is 570 eV in r²SCAN, 510 eV in HSE06 and 510 eV in PBEsol. Each relaxed cell was searched for lower electronic states, with an open shell's net spin held. A strained one starts from the unstrained structure and magnetic order, so another form may come lower under strain. Dipoles come from the stress less the perfect supercell's, averaged over the defect's own symmetry. Charged formation energies have Kumagai and Oba's correction, with r²SCAN's static permittivity and its slope in the strain. Their dipoles take the band edge's own slope, in place of the program's estimated offset. A barrier is a plain difference of energies.", "known_error": "This kind missed its check against measurements. The main methods missed five measured migration volumes, all small, by 93% of their mean size on average. Only one was in a host with a gap, germanium, where r²SCAN has the right sign but over twice the size. No saddle's anisotropy was checked. A migration volume can depend on the supercell's size, mostly in oxides and Ge. In r²SCAN a larger supercell changed 13 of 77 migration volumes by over 10% and 0.5 Å³, with a median of 19% among those. Ten of them were among the 32 in oxides, and two among the five in Ge.", "definitions": "Strain and stress are positive in tension. The conventional cell's a lies along x and its b in the plane of x and y, and tensors are listed as xx, yy, zz, yz, xz and xy. The elastic dipole is minus the formation energy's slope in the strain, with the atoms' chemical potentials fixed. The relaxation volume is that energy's slope in the pressure, where 1 Å³ is 6.24 meV/GPa. It's the crystal's change of volume at a fixed number of sites. An atom's listed neighbours are only its nearest, and may leave out bonds that are over about a tenth longer. A charged defect's values depend on where its electrons go, and have the Fermi level tied to the valence band's top unless they name the conduction band. Where a strain splits either edge, dipoles and slopes take its mean. The barrier is the saddle's energy over the lowest form's, which needn't lie beside it, and leaves out the defect's formation. The migration dipole is the saddle's less the mean over the lowest form's orientations, and a positive migration volume means that pressure raises the barrier. Under biaxial strain the crystal is a film on the named plane with a free face, and under uniaxial stress a bar along the named direction with free sides, both by linear elasticity. Slopes are for the printed orientation under each equivalent plane or direction. The series takes at each sign the one that lowers the energy most, as if the defect could turn, and does so for the form and the saddle separately, so it gives the easiest copy of this hop, which needn't be enough for long-range travel. The barrier's slopes hold only while a strain splits the lowest form's orientations by less than kT.", "notes": ["Another form lay within 0.15 eV of the lowest, and could fall below it under strain.", "This charge needn't be the stable one at a given Fermi level.", "The series changes the barrier by more than the margin at which the search met another saddle on this path. No such rival was strained, so at the larger strains this needn't be the barrier to travel."], "host_crystal": {"space_group": "F-43m", "a_b_c_Å": {"r²SCAN": [3.61, 3.61, 3.61], "HSE06": [3.596, 3.596, 3.596], "PBEsol": [3.606, 3.606, 3.606]}, "volume_per_atom_Å3": {"r²SCAN": 5.88, "HSE06": 5.81, "PBEsol": 5.86}, "bulk_modulus_GPa": {"r²SCAN": 390, "HSE06": 404, "PBEsol": 386}, "elastic_constants_in_r²SCAN_GPa": {"C11": 823, "C12": 174, "C44": 467}, "band_gap_eV": {"r²SCAN": 5.0, "HSE06": 5.8, "PBEsol": 4.29}, "gap_under_pressure_meV_per_GPa": {"r²SCAN": 3.3, "HSE06": 3.3, "PBEsol": 2.7}}, "lowest_form": {"charge": 1, "net_spin_μB": 1, "structure_in_r²SCAN": {"point_group_within_0.04_Å": "m", "in_words": "One Ru lies between the sites, with 4 B at 1.87 to 1.94 Å and 6 N at 2.00 to 2.18 Å. One B has 3 N at 1.40 to 1.49 Å and 1 Ru at 1.94 Å, and lies 0.53 Å from a site of B, which in the perfect crystal has 4 neighbours at a mean 1.56 Å. The host's other largest moves are B by 0.52 Å, B by 0.43 Å, B by 0.43 Å and N by 0.40 Å. The largest moments, in μB, are 0.53 on Ru, 0.11 on N and 0.11 on N.", "nearest_atoms_Å": ["B -0.36 -0.64 -0.64", "Ru 0.36 0.64 0.64", "N -1.45 -1.26 -1.26", "N 0.38 0.45 -1.36", "N 0.38 -1.36 0.45", "B -0.92 1.60 1.60", "B 1.70 1.82 -0.12", "B 1.70 -0.12 1.82", "N 0.64 0.57 2.63", "N 0.64 2.63 0.57", "N -1.68 0.75 0.75", "N 2.53 0.72 0.72"]}, "Bader_charges_and_volumes_in_r²SCAN": "Ru +0.34 e and 10.3 Å³; B +2.19 e and 1.6 Å³; the perfect host's B +2.26 e and 1.5 Å³; the perfect host's N -2.26 e and 10.3 Å³", "elastic_dipole_eV": {"r²SCAN": [69.8, 54.2, 54.2, 14.2, 8.5, 8.5], "HSE06": [65.9, 53.5, 55.2, 19.6, 2.7, 13.4], "PBEsol": [65.2, 52.4, 52.4, 14.9, 8.2, 8.2]}, "relaxation_volume_Å3": {"r²SCAN": 24.4, "HSE06": 23.1, "PBEsol": 23.5}, "relaxation_volume_with_the_Fermi_level_at_the_conduction_band_Å3": {"r²SCAN": 24.9, "HSE06": 23.6, "PBEsol": 24.0}}, "saddle": {"charge": 1, "net_spin_μB": 1, "structure_in_r²SCAN": {"point_group_within_0.04_Å": "1", "in_words": "One Ru lies between the sites, with 1 B at 1.71 Å, 2 N at 1.79 to 1.84 Å, 2 B at 2.00 to 2.11 Å, 3 N at 2.18 to 2.33 Å and 3 B at 2.35 to 2.44 Å. One B lies between the sites, with 2 N at 1.37 to 1.48 Å and 1 Ru at 1.71 Å. A site of B, which in the perfect crystal has 4 neighbours at a mean 1.56 Å, is empty, with 1 N at 1.67 Å, 1 N at 1.84 Å and 2 N at 2.04 to 2.08 Å from its middle. The host's other largest moves are N by 0.57 Å and N by 0.48 Å. The largest moments, in μB, are 0.38 on Ru and 0.28 on N.", "nearest_atoms_Å": ["B 0.80 0.14 -0.14", "Ru -0.85 -0.15 0.21", "N 1.18 1.04 -1.10", "N 1.08 -0.91 0.86", "N -0.98 1.42 1.07", "N -1.04 -1.20 -1.29", "B -1.89 -0.07 1.93", "B -1.83 -1.98 -0.15", "N -2.78 -0.95 0.88", "N -2.62 0.87 -0.92", "B -1.78 2.00 -0.01", "B -1.79 -0.07 -1.98", "B 0.01 -1.83 1.76"]}, "Bader_charges_and_volumes_in_r²SCAN": "Ru +0.24 e and 11.0 Å³; B +2.02 e and 2.0 Å³", "elastic_dipole_eV": {"r²SCAN": [54.7, 59.3, 52.7, 15.1, -7.8, 12.2], "HSE06": [54.1, 60.1, 52.9, 15.5, -8.0, 13.0], "PBEsol": [51.4, 57.9, 50.4, 12.4, -6.9, 12.3]}, "relaxation_volume_Å3": {"r²SCAN": 22.8, "HSE06": 22.1, "PBEsol": 22.1}, "relaxation_volume_with_the_Fermi_level_at_the_conduction_band_Å3": {"r²SCAN": 23.3, "HSE06": 22.6, "PBEsol": 22.5}}, "hop": {"largest_moves_between_its_ends": "Ru by (0.7, -0.7, -0.1) Å", "barrier_eV": {"r²SCAN": 2.29, "HSE06": 2.27, "PBEsol": 2.14}, "migration_dipole_eV": {"r²SCAN": [-4.7, -0.1, -6.7, 15.1, -7.8, 12.2], "HSE06": [-4.1, 1.9, -5.3, 15.5, -8.0, 13.0], "PBEsol": [-5.3, 1.2, -6.2, 12.4, -6.9, 12.3]}, "migration_volume_Å3": {"r²SCAN": -1.6, "HSE06": -1.0, "PBEsol": -1.4}, "slopes_of_the_barrier": {"meV_per_%_of_biaxial_strain": {"(0 0 1)": {"r²SCAN": 20, "HSE06": -1, "PBEsol": 12}, "(0 1 0)": {"r²SCAN": 114, "HSE06": 103, "PBEsol": 121}, "(1 0 0)": {"r²SCAN": 48, "HSE06": 16, "PBEsol": 26}}, "meV_per_%_of_strain_under_uniaxial_stress": {"[1 1 0]": {"r²SCAN": -112, "HSE06": -130, "PBEsol": -115}, "[1 -1 0]": {"r²SCAN": 132, "HSE06": 128, "PBEsol": 128}, "[1 0 -1]": {"r²SCAN": -20, "HSE06": -27, "PBEsol": -8}, "[0 1 1]": {"r²SCAN": -126, "HSE06": -145, "PBEsol": -109}, "[0 1 -1]": {"r²SCAN": 174, "HSE06": 162, "PBEsol": 136}, "[1 0 1]": {"r²SCAN": 135, "HSE06": 131, "PBEsol": 130}}}, "classical_rates_with_an_assumed_prefactor_of_1e13_per_s": {"at_400_°C": {"log10_of_hops_per_s": {"r²SCAN": -4.2, "HSE06": -4.0, "PBEsol": -3.1}, "factor_at_1_GPa_of_pressure": {"r²SCAN": 1.2, "HSE06": 1.1, "PBEsol": 1.2}, "range_of_the_methods_in_decades": 1.1}}}, "agreement_of_the_methods": "Each of the defect's volumes and slopes has 3 methods. Of the 14 that aren't close to zero, they differ on the sign of 1 (the biaxial slope for the barrier on (0 0 1)), and their range is a median 14% of the largest size.", "series_in_r²SCAN": {"hydrostatic_pressure": {"volume_change_%": [-1.5, 0.0, 1.5], "pressure_GPa": [6.04, 0.0, -5.69], "lowest_form": {"mean_distance_from_Ru_to_its_4_nearest_B_Å": [1.911, 1.921, 1.931]}, "saddle": {"mean_distance_from_Ru_to_its_1_nearest_B_Å": [1.71, 1.714, 1.717]}, "barrier_eV": [2.233, 2.291, 2.348]}, "biaxial_strain_on_(0 0 1)_unless_another_is_named": {"strain_%": [-2.0, -1.0, 0.0, 1.0, 2.0], "stress_GPa": [-19.91, -9.59, 0.0, 8.9, 17.17], "volume_change_per_unit_strain": 1.58, "lowest_form": {"plane": ["(1 0 0)", "(1 0 0)", null, "(0 0 1)", "(0 0 1)"], "mean_distance_from_Ru_to_its_4_nearest_B_Å": [1.904, 1.913, 1.921, 1.933, 1.945]}, "saddle": {"plane": ["(0 1 0)", "(0 1 0)", null, "(0 0 1)", "(0 0 1)"], "mean_distance_from_Ru_to_its_1_nearest_B_Å": [1.697, 1.704, 1.714, 1.716, 1.719]}, "barrier_eV": [2.347, 2.323, 2.291, 2.388, 2.487]}, "uniaxial_stress_along_[1 1 0]_unless_another_is_named": {"strain_%": [-1.0, 0.0, 1.0], "stress_GPa": [-9.6, 0.0, 8.99], "volume_change_per_unit_strain": 0.79, "lowest_form": {"direction": ["[0 1 -1]", null, "[1 1 0]"], "mean_distance_from_Ru_to_its_4_nearest_B_Å": [1.914, 1.921, 1.927]}, "saddle": {"direction": ["[0 1 -1]", null, "[0 1 1]"], "mean_distance_from_Ru_to_its_1_nearest_B_Å": [1.719, 1.714, 1.718]}, "barrier_eV": [2.342, 2.291, 2.298]}}, "run_times": ["r²SCAN relaxation and search for lower states of the perfect supercell, in the DFT code (256 atoms): 100 s on 8 vCPUs (AMD EPYC).", "r²SCAN relaxation and search for lower states, in the DFT code (257 atoms): 665 s on 8 vCPUs (Intel Xeon).", "r²SCAN relaxations and searches for lower states under strain of the perfect supercell, in the DFT code, 7 runs (256 atoms): 153 to 431 s each on 8 vCPUs (AMD EPYC).", "r²SCAN relaxations and searches for lower states under strain, in the DFT code (257 atoms): 4,461 s on 8 vCPUs (Intel Xeon).", "r²SCAN saddle search and search for lower states, in the DFT code (257 atoms): 4,324 s on 8 vCPUs (Intel Xeon).", "r²SCAN saddle searches and searches for lower states under strain, in the DFT code (257 atoms): 4,273 s on 8 vCPUs (Intel Xeon).", "HSE06 relaxation and search for lower states of the perfect supercell, in the DFT code (256 atoms): 29 s on one H200.", "HSE06 relaxation and search for lower states, in the DFT code (257 atoms): 2,328 s on 8 vCPUs (Intel Xeon).", "HSE06 saddle search and search for lower states, in the DFT code (257 atoms): 7,735 s on 8 vCPUs (Intel Xeon).", "PBEsol relaxation and search for lower states of the perfect supercell, in the DFT code (256 atoms): 63 s on 8 vCPUs (AMD EPYC).", "PBEsol relaxation and search for lower states, in the DFT code (257 atoms): 309 s on 8 vCPUs (AMD EPYC 9755).", "PBEsol saddle search and search for lower states, in the DFT code (257 atoms): 1,227 s on 8 vCPUs (Intel Xeon)."]}